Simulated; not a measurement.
{"formula": "AgSnTeO6", "space_group": "C2/c", "property": "magnetic ordering temperature, exchange couplings and magnons", "method": {"name": "r²SCAN fit to collinear orders' energies, with a classical Monte Carlo", "program": "The DFT code and UppASD 6.0.2", "known_error": "Our tests had too few crystals with such spins to give its error."}, "notes": ["The couplings are from the energies of collinear orders, with the relaxed crystal held. 19 runs were made, in cells of up to 72 atoms. The k-meshes have 24 to 45 points.", "The model leaves out anisotropy, which can hold a collinear order against a small gain.", "The Curie–Weiss temperature is much rougher than an ordering temperature, and can have the wrong sign where couplings compete.", "A coupling's neighbours are the number of such pairs that an atom of its first site has, on average.", "With the same couplings, quantum spins S would have mean-field and Curie–Weiss temperatures (S + 1)/S times as large as these classical ones.", "The values leave out spin–orbit coupling.", "The remaining notes are on the crystal's structure and ground state.", "r²SCAN can choose the wrong magnetic order, or give one to a crystal that really has none."], "caution": "Some of these results are doubtful; see the notes after them.", "structure": {"cell": {"a": 5.2, "b": 9.409, "c": 9.543, "beta": 91.58}, "sites": [["Ag", "4a", 0, 0, 0], ["Sn", "4e", 0, 0.3049, 0.25], ["Te", "4e", 0, 0.6352, 0.25], ["O", "8f", 0.1466, 0.4796, 0.36], ["O", "8f", 0.1772, 0.2248, 0.8605], ["O", "8f", 0.1978, 0.149, 0.3668]], "relaxed_in": "r²SCAN", "starting_structure": "a calculated one from the Alexandria database"}, "values": {"neel_temperature_K": null, "mean_field_temperature_K": null, "curie_weiss_temperature_K": -96, "model_keeps_the_order": false, "magnon_bandwidth_meV": null, "mean_spins_with_what_they_induce_μB": {"Ag": 1.0}, "chief_couplings": [{"pair": "Ag–Ag", "distance_Å": 5.2, "neighbours": 2, "spins": "parallel", "J_meV": 0.31}, {"pair": "Ag–Ag", "distance_Å": 5.38, "neighbours": 2, "spins": "parallel", "J_meV": -1.3}, {"pair": "Ag–Ag", "distance_Å": 5.38, "neighbours": 2, "spins": "parallel", "J_meV": -0.28}, {"pair": "Ag–Ag", "distance_Å": 6.96, "neighbours": 2, "spins": "opposed", "J_meV": -11.8}, {"pair": "Ag–Ag", "distance_Å": 7.24, "neighbours": 4, "spins": "opposed", "J_meV": 0.29}]}, "ground_state": {"method": "r²SCAN", "program": "dft", "energy_above_hull_meV_per_atom": 40, "magnetic_order": "antiferromagnetic"}, "notes_on_the_results": {"notes": ["These values belong to the calculated collinear order, which may well not be the real one, and another order would have others. With no atom moved, an order that alternates from cell to cell lies 4 meV per Ag lower than the order that the search found.", "They are fitted to E = −Σ J e·e over pairs of unit vectors, so a positive J favours parallel spins. There are 7 couplings, out to 7.2 Å, which take in those of longer bonds. Of the couplings, 2 are too small to tell from none, and taken as none. The fit has no separate term for one bond within that reach, at 7.15 Å, so its coupling is either missing or taken in by others. The fit misses the energies by 0.16 meV per spin, where those energies span 27 meV per spin. Divalent silver is like divalent copper, for which KCuF₃ came out over four times too warm, and it has hardly been tested here. One of the orders lies 4.2 meV per spin below the calculated order.", "All of one atom's couplings add up to: Ag +19.8 meV. In such a sum each counts as positive where it favours this order. In the model, parallel spins lie 22 meV per spin above this order, with the structure held.", "Cooled in UppASD, the model ends in another collinear order, 4.3 meV per spin below this order. That gain is 30.3% of the cooled state's energy. In that state the Ag–Ag pairs at 5.38 Å that are parallel in this order have a mean cosine of −1.00, and the Ag–Ag pairs at 7.24 Å that are opposed in this order have a mean cosine of +1.00.", "In a classical Monte Carlo (UppASD) the cooled state orders at 59 K, against 110 K in mean field. Since that state isn't the collinear order that was calculated, neither of its temperatures is given as a value.", "The remaining notes are on the crystal's structure and ground state.", "The crystal's relaxation began in space group P-31c with 18 atoms in the primitive cell, and didn't keep that symmetry.", "Against the structure on which the magnetic orders were first compared, the lowest one's relaxation strains the crystal by up to 2.6% and shifts atoms by up to 0.35 Å.", "Without a U, the gap in r²SCAN of a compound with moments on an open d shell can be several times too narrow."]}, "run_times": {"this_property": ["r²SCAN single point, 19 runs (spin-polarised): from 32 s (36 atoms, 45 k-points) to 2.1 min (72 atoms, 3×3×3 k-mesh) on 16 vCPUs (AMD EPYC), summing to 19 min.", "UppASD, classical Heisenberg Monte Carlo temperature scan with the model's ground state (4 spins and 24 couplings per cell, supercells of some thousands of spins): 30 s on 16 vCPUs (AMD EPYC).", "Together these used 5.2 vCPU-hours."]}}